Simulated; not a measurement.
{"reaction": "[Ru(C₆H₅O₇)(H₂O)₃] + e⁻ ⇌ [Ru(C₆H₅O₇)(H₂O)₃]⁻", "what": "Reduction of Ru(III) with 1 × citrate, at a net charge of 0, to Ru(II), with no proton", "ligand": {"name": "citrate", "as_a_neutral_molecule": "C₆H₈O₇", "SMILES_without_its_movable_protons,_and_with_its_donors_numbered": "[O-:1]C(CC([O-:4])=[O:5])(CC([O-:6])=[O:7])C([O-:2])=[O:3]"}, "about": "An equilibrium in water at 25 °C and infinite dilution, of the sort that decides what wet etches, cleans and polishes dissolve and keep in solution. A complex here has one central atom, and is given in its lowest form found, with whatever number of bound waters that has. Ions and ligands are crossed to fill series, so many of these species would really precipitate, polymerise or react further, or form too slowly to be seen, and none of that is considered.", "series": ["Reduction of M(III) with 1 × citrate, at a net charge of 0, to M(II), with no proton", "Reduction of Ru(III) with 1 × L, at a net charge of 0, to Ru(II), with no proton", "Reduction of Ru(III) with n × citrate, at a net charge of +3 − 3n, to Ru(II), with no proton", "Reduction of Ru(III) with 1 × citrate, at a net charge of q, to Ru(II), with no proton"], "method": {"solvent": "There are two models of the water, both inside a continuum. The fuller one gives each solute 12 explicit outer waters, beyond any that are bound to its centre. The other has no outer waters. The continuum has no hydrogen bonds, and hydrates small or highly charged ions too weakly, so without outer waters a reaction that neutralises charge is often too favourable by many powers of ten.", "structures": "The learned potential OrbMol-v2, with a cheap continuum and corrections from DFT, searched the number of bound waters, the donors, the protons' places, the shape and the conformation. The lowest forms were then relaxed in B3LYP-D4 by PySCF, in C-PCM water with SMD's radii, with def2-SVP on H to F, def2-TZVP on heavier atoms (less the main groups' f functions), and diffuse functions on N, chalcogens and halogens. They were ranked by their free energy in ωB97M-V, the main method, less 8 kJ/mol for each bound water, which is our estimate of its gain from outer waters. The lowest was given outer waters, as were any close second and any likely form with one or two more bound waters, which may last only among outer ones. The lowest of those was then taken, by that method and the potential's vibrations, or by DFT's own where those were in doubt. It's used in every method. The model with no outer waters uses the form from which that cluster was begun, which needn't be its own lowest. Except under its clusters, a species is described below as it is with no outer waters.", "outer_waters": "The learned potential searched about 250 arrangements of the outer waters on that form, and B3LYP-D4 relaxed the whole of the likeliest cluster in which the solute keeps its protons and ligands. Its vibrations are from one-sided differences of DFT's forces, less the potential's estimate of their anharmonic error. A solute X has the chemical potential of X(H₂O)₁₂, less that of (H₂O)₁₂ at a twelfth of the liquid's concentration. One minimum so stands for the liquid's many arrangements. Bound waters may come off as it relaxes, which leaves more than 12 outer ones, and those further ones are subtracted at water's own chemical potential. The solute's conformation isn't searched again among the waters, so it may keep an inner hydrogen bond that they would really open. A free ligand, or an ion with only water's ligands, usually has the mean of two or three independent searches. Any CCSD(T) value with outer waters is ωB97M-V's, plus what CCSD(T) changes in the reaction without them, in which each proton is for this counted as H₃O⁺ less H₂O. There is none if a species has another form among the waters.", "free_energies": "All methods share the terms for nuclear motion: a rigid rotor with B3LYP-D4's unscaled harmonic vibrations, from differences of its forces, with Grimme's free-rotor entropy for modes under about 100 cm⁻¹. Small imaginary wavenumbers, which waters' nearly free turns often give, count as real. The terms include the spin's multiplicity and the symmetry number, which for a complex and its clusters is that of its donors on the nearest ideal polyhedron, halved if it's chiral and its ligand isn't. A linear complex has the whole molecule's, if that is larger. Other forms, conformers and orbital degeneracy aren't counted. Solutes are at 1 mol/L, and water is the pure liquid.", "stand_ins": "So it searched again, with a closed-shell element standing in for the centre, for the forms and outer waters of [Ru(C₆H₅O₇)(H₂O)₃]⁻. DFT relaxed both results with the real element, and the second was taken if it was clearly lower or a new form.", "energies": "Final energies are single points by PySCF, in the def2-TZVPD basis with density fitting, in SMD's continuum of water at 25 °C, with SMD18's radii for Br and I and at least 2 Å for each metal. Elements past Kr have def2's scalar-relativistic core potentials, and there is no other relativity, no spin–orbit coupling and no counterpoise correction. The second continuum is C-PCM, with 1.2 times the van der Waals radii (1.32 Å for H, and at least 2.4 Å for metals) and no surface tensions. The values in a vacuum are on the same structures. There most ions with two or more negative charges don't bind their last electrons, which only the basis holds in. Open shells are unrestricted. Several fillings of the centre's open shell were tried where its levels lie close. ", "water": "With outer waters, a water molecule's chemical potential is the step from (H₂O)₁₂ to (H₂O)₁₃, by the means of about 16 searches of each. Without them, it's that of one molecule in the continuum, at 55.34 mol/L.", "protons": "With outer waters, the proton's chemical potential is calculated, as the step from (H₂O)₁₂ to H⁺(H₂O)₁₂. Without them it isn't calculated: its hydration free energy is −1112.5 kJ/mol, which Tissandier and colleagues derived from measurements (as given by Kelly, Cramer and Truhlar, J. Phys. Chem. B 111, 408).", "electrons": "The electron is at the standard hydrogen electrode, with H₂ gas at 1 bar calculated in the same method.", "properties": "Charges, spins and Wiberg's bond orders are of ωB97M-V's orbitals in SMD, in intrinsic atomic orbitals that are built on the free atoms' Hartree–Fock orbitals. The frontier levels are that calculation's too, where the lowest empty one is often a diffuse state, and the dipole is about the centre of mass.", "tests": "Of 464 species that were searched again with twice the starts, 13 came out over 14 kJ/mol lower with outer waters, which is 2.5 powers of ten in a constant, and 13 as much higher. The largest fall was 25 kJ/mol. Of 925 searches of outer waters on ions that had several, 1 ended over 25 kJ/mol above their middle one, or the lower of two. Such a stray is left out, but wouldn't be noticed in a complex with a ligand, which nearly always has only one. In 189 reactions with no outer waters, ωB97M-V/def2-QZVPPD was 2.9 kJ/mol from the main method on average (4.2% of their free energies' mean size). In 189 reactions with no outer waters, ωB97M-V by Psi4 was 0.9 kJ/mol from the main method on average (1.3% of their free energies' mean size).", "runs": "The runs below include those on rival forms, whose warnings needn't apply to the forms that are used."}, "doubts": ["Some of these results are doubtful; see the notes after them."], "results": [{"model": "with 12 outer waters", "equation": "[Ru(C₆H₅O₇)(H₂O)₃] + e⁻ ⇌ [Ru(C₆H₅O₇)(H₂O)₃]⁻", "known_error": "Against 76 potentials that were measured, or follow from measured constants, ωB97M-V's values with 12 outer waters were 0.20 V off on average (34% of their mean size), with a mean error of +0.12. The other methods' average misses were: PBE0-D3(BJ) 0.19, r²SCAN-D4 0.31, CCSD(T) 0.08 (on 12). Between like-charged cases that differ only in the ion or the ligand, the 104 changes were off by 35% of their measured mean size, and 96% of the 83 of 0.2 V or more had the right sign. Within one oxidation state, the 46 changes were off by 14% of their measured mean size, and 100% of the 35 of 0.2 V or more had the right sign. The check of ωB97M-V, whose marks were 0.3 V, 50% and 85%, was passed. For the 5 with this case's charges, the mean error was +0.05, with a standard deviation of 0.33. For the 5 with this ion, the mean error was +0.05, with a standard deviation of 0.07. Too few have this ligand to give an error for those.", "scatter": "Independent searches of one solute's outer waters scatter by about 6 kJ/mol, which here is a standard deviation of about 0.08 in the value.", "standard potential against the hydrogen electrode, in V": {"ωB97M-V": -0.18, "PBE0-D3(BJ)": -0.33, "r²SCAN-D4": -0.66}, "agreement": "The 3 methods agree in sign, and span 0.48, or 267% of ωB97M-V's value. They share the structures and the model of the water, whose errors aren't in that spread."}, {"model": "with no outer waters", "equation": "[Ru(C₆H₅O₇)(H₂O)₃] + e⁻ ⇌ [Ru(C₆H₅O₇)(H₂O)₃]⁻", "known_error": "Against 76 potentials that were measured, or follow from measured constants, ωB97M-V's values with no outer waters were 0.47 V off on average (83% of their mean size), with a mean error of +0.43. The other methods' average misses were: PBE0-D3(BJ) 0.36, r²SCAN-D4 0.27, LC-ωPBE-D3(BJ) 0.44, CCSD(T) 0.29 (on 12). Between like-charged cases that differ only in the ion or the ligand, the 104 changes were off by 29% of their measured mean size, and 99% of the 83 of 0.2 V or more had the right sign. Within one oxidation state, the 46 changes were off by 18% of their measured mean size, and 100% of the 35 of 0.2 V or more had the right sign. The check of ωB97M-V, whose marks were 0.3 V, 50% and 85%, was missed. For the 5 with this case's charges, the mean error was +0.32, with a standard deviation of 0.23. For the 5 with this ion, the mean error was +0.47, with a standard deviation of 0.24. Too few have this ligand to give an error for those.", "standard potential against the hydrogen electrode, in V": {"ωB97M-V": -0.01, "PBE0-D3(BJ)": -0.36, "r²SCAN-D4": -0.65, "LC-ωPBE-D3(BJ)": -0.3}, "agreement": "The 4 methods agree in sign, and span 0.64. They share the structures and the model of the water, whose errors aren't in that spread.", "in_another_continuum": {"ωB97M-V in C-PCM": 0.0}}], "free_energy's_parts_kJ_per_mol, with H₂ as the reductant": {"ωB97M-V energy in a vacuum": 1313.8, "ωB97M-V SMD solvation": -181.5, "the protons' cited hydration": -1112.5, "B3LYP-D4 nuclear motion, with spin and symmetry": -18.8, "total with no outer waters": 1.0, "ωB97M-V change to the model with outer waters": 16.1, "total with 12 outer waters": 17.1}, "species": [{"species": "[Ru(C₆H₅O₇)(H₂O)₃]", "spin": "doublet", "spins_tried": ["doublet"], "ωB97M-V_⟨S²⟩": 0.753, "coordination_number": 6, "shape": "octahedral", "opposite_each_other": ["H₂O and alcohol O of C₆H₅O₇", "H₂O and carboxyl O (like atom 2) of C₆H₅O₇", "H₂O and carboxyl O (like atom 4) of C₆H₅O₇"], "bonds_to_the_centre": [{"donor": "alcohol O of C₆H₅O₇", "B3LYP-D4_lengths_Å": [1.909], "ωB97M-V_bond_orders": [0.76]}, {"donor": "carboxyl O (like atom 4) of C₆H₅O₇", "B3LYP-D4_lengths_Å": [2.02], "ωB97M-V_bond_orders": [0.44]}, {"donor": "carboxyl O (like atom 2) of C₆H₅O₇", "B3LYP-D4_lengths_Å": [2.032], "ωB97M-V_bond_orders": [0.43]}, {"donor": "H₂O", "B3LYP-D4_lengths_Å": [2.117, 2.135, 2.137], "ωB97M-V_bond_orders": [0.29, 0.28, 0.26]}], "ωB97M-V_charges_e": {"Ru": 1.3, "C₆H₅O₇": -1.85, "H₂O, on average": 0.18}, "ωB97M-V_spin_on_the_centre": 0.86, "the_ligands'_movable_protons_are_on": {"carboxyl O (like atom 4)": 1}, "most_positive_proton": {"on": "O", "ωB97M-V_charge_e": 0.444, "B3LYP-D4_bond_length_Å": 0.972}, "ωB97M-V_levels_eV": {"highest filled": -8.877, "lowest empty": -0.379}, "ωB97M-V_dipole_D": 20.56, "ωB97M-V_SMD_solvation_energy_kJ_per_mol": -279.4, "B3LYP-D4_zero_point_energy_kJ_per_mol": 511.7, "symmetry_number": 0.5, "searched": {"relaxations by the learned potential": 1232, "constitutions ranked by DFT": 102, "forms that DFT began to relax": 25}, "other_forms": [{"form": "[Ru(C₆H₆O₇)(OH)(H₂O)₃]", "spin": "doublet", "shape": "octahedral", "donors": {"alcohol O of C₆H₆O₇": 1, "carboxyl O (like atom 2) of C₆H₆O₇": 1, "H₂O": 3, "OH": 1}, "the_ligands'_movable_protons_are_on": {"carboxyl O (like atom 4)": 2}, "free_energy_above_it_with_no_outer_waters_kJ_per_mol": {"ωB97M-V": 29.8, "PBE0-D3(BJ)": 25.9, "r²SCAN-D4": 25.7, "LC-ωPBE-D3(BJ)": 30.1}}, {"form": "[Ru(C₆H₅O₇)(H₂O)₄]", "spin": "doublet", "shape": "octahedral", "donors": {"alcohol O of C₆H₅O₇": 1, "carboxyl O (like atom 4) of C₆H₅O₇": 1, "H₂O": 4}, "the_ligands'_movable_protons_are_on": {"carboxyl O (like atom 4)": 1}, "free_energy_above_it_with_no_outer_waters_kJ_per_mol": {"ωB97M-V": 40.4, "PBE0-D3(BJ)": 31.8, "r²SCAN-D4": 31.9, "LC-ωPBE-D3(BJ)": 37.7}}], "B3LYP-D4_harmonic_wavenumbers_cm⁻¹": "28 63 64 73 89 110 122 132 141 149 152 158 166 192 206 233 261 276 291 312 340 356 362 388 393 401 442 452 487 532 546 551 569 594 615 645 678 686 722 738 748 758 820 858 896 905 936 956 1072 1090 1163 1179 1207 1267 1294 1321 1366 1369 1380 1400 1410 1587 1590 1600 1616 1665 1752 3054 3070 3119 3122 3693 3718 3727 3733 3791 3798 3810", "B3LYP-D4_atoms_Å": "Ru 0.000 0.000 0.000; O 0.179 -1.896 -0.132; C 0.129 -2.277 -1.499; C -1.341 -2.307 -1.965; C -2.159 -1.028 -1.793; O -1.755 -0.092 -0.996; O -3.240 -0.934 -2.394; C 0.747 -3.665 -1.648; C 2.193 -3.733 -1.224; O 2.917 -2.776 -1.019; O 2.623 -4.994 -1.107; C 0.883 -1.219 -2.349; O 0.961 -0.053 -1.789; O 1.315 -1.471 -3.475; H -1.864 -3.084 -1.383; H -1.402 -2.605 -3.022; H 0.694 -4.002 -2.695; H 0.171 -4.391 -1.055; O 1.839 0.175 1.034; O -0.164 2.130 0.077; O -1.035 -0.011 1.867; H 3.567 -4.998 -0.859; H 2.559 -0.331 0.619; H 1.816 -0.111 1.963; H 0.257 2.578 0.830; H 0.109 2.615 -0.720; H -0.533 -0.401 2.604; H -1.876 -0.498 1.838", "its_clusters_with_outer_waters": [{"hydrogen_bonds_given_to_the_outer_waters": 7, "hydrogen_bonds_taken_from_them": 5, "ωB97M-V_charge_on_them_e": 0.28, "B3LYP-D4_bonds_to_the_centre_Å": {"alcohol O of C₆H₅O₇": [1.935], "carboxyl O (like atom 4) of C₆H₅O₇": [2.045], "carboxyl O (like atom 2) of C₆H₅O₇": [2.047], "H₂O": [2.093, 2.094, 2.11]}, "ωB97M-V_chemical_potential_less_that_with_no_outer_waters_kJ_per_mol": -49.3}], "the_first_cluster's_B3LYP-D4_atoms_Å": "Ru 0.000 0.000 0.000; O 0.266 -1.910 0.165; C -0.079 -2.553 -1.052; C -1.612 -2.691 -1.144; C -2.442 -1.412 -1.083; O -1.921 -0.317 -0.624; O -3.629 -1.459 -1.436; C 0.567 -3.940 -1.088; C 2.071 -3.891 -0.949; O 2.765 -3.007 -1.441; O 2.581 -4.897 -0.269; C 0.391 -1.668 -2.236; O 0.548 -0.423 -1.926; O 0.539 -2.116 -3.378; H -1.944 -3.312 -0.295; H -1.893 -3.228 -2.061; H 0.341 -4.431 -2.047; H 0.142 -4.563 -0.290; O 1.961 0.343 0.649; O -0.191 2.084 -0.271; O -0.596 0.358 1.975; H 3.583 -4.768 -0.139; H 2.659 0.098 -0.020; H 2.093 1.288 0.911; H 0.393 2.563 0.364; H 0.039 2.429 -1.182; H -0.003 -0.037 2.668; H -1.534 0.110 2.200; O 1.137 -0.645 3.756; H 0.765 -1.088 4.533; H 1.557 -1.365 3.200; O 1.732 2.037 4.061; H 2.578 2.157 4.517; H 1.614 1.061 3.985; O 4.680 -1.874 1.159; H 5.302 -1.471 1.783; H 4.583 -1.228 0.432; O 5.107 -4.422 0.194; H 5.052 -3.509 0.572; H 5.466 -4.974 0.905; O 2.056 -0.703 -5.244; H 1.463 -1.190 -4.622; H 1.479 -0.417 -5.968; O 3.769 -0.450 -1.149; H 3.375 -1.319 -1.376; H 3.540 0.137 -1.903; O -3.176 -0.143 2.487; H -3.466 0.199 3.346; H -3.516 0.502 1.818; O 1.747 2.887 1.499; H 1.754 2.671 2.470; H 2.395 3.594 1.367; O -3.721 1.494 0.349; H -3.258 2.338 0.468; H -3.072 0.915 -0.120; O 2.087 -2.523 2.117; H 2.975 -2.274 1.784; H 1.468 -2.354 1.366; O 2.438 1.074 -3.116; H 1.734 0.540 -2.672; H 2.471 0.648 -4.001; O 0.558 3.058 -2.634; H 1.268 2.444 -2.943; H -0.132 3.007 -3.313"}, {"species": "[Ru(C₆H₅O₇)(H₂O)₃]⁻", "spin": "singlet", "spins_tried": ["singlet"], "coordination_number": 6, "shape": "octahedral", "opposite_each_other": ["H₂O and alcohol OH of C₆H₅O₇", "H₂O and carboxyl O (like atom 2) of C₆H₅O₇", "H₂O and carboxyl O (like atom 4) of C₆H₅O₇"], "bonds_to_the_centre": [{"donor": "carboxyl O (like atom 2) of C₆H₅O₇", "B3LYP-D4_lengths_Å": [2.072], "ωB97M-V_bond_orders": [0.37]}, {"donor": "carboxyl O (like atom 4) of C₆H₅O₇", "B3LYP-D4_lengths_Å": [2.073], "ωB97M-V_bond_orders": [0.36]}, {"donor": "alcohol OH of C₆H₅O₇", "B3LYP-D4_lengths_Å": [2.084], "ωB97M-V_bond_orders": [0.33]}, {"donor": "H₂O", "B3LYP-D4_lengths_Å": [2.165, 2.171, 2.175], "ωB97M-V_bond_orders": [0.26, 0.25, 0.25]}], "ωB97M-V_charges_e": {"Ru": 0.88, "C₆H₅O₇": -2.33, "H₂O, on average": 0.15}, "the_ligands'_movable_protons_are_on": {"alcohol O, bound to the centre": 1}, "most_positive_proton": {"on": "O", "ωB97M-V_charge_e": 0.433, "B3LYP-D4_bond_length_Å": 0.971}, "ωB97M-V_levels_eV": {"highest filled": -7.592, "lowest empty": 0.649}, "ωB97M-V_dipole_D": 25.6, "ωB97M-V_SMD_solvation_energy_kJ_per_mol": -460.8, "B3LYP-D4_zero_point_energy_kJ_per_mol": 508.6, "symmetry_number": 0.5, "searched": {"relaxations by the learned potential": 616, "constitutions ranked by DFT": 64, "forms that DFT began to relax": 18}, "other_forms": [{"form": "[Ru(C₆H₅O₇)(H₂O)₄]⁻", "spin": "singlet", "shape": "octahedral", "donors": {"alcohol OH of C₆H₅O₇": 1, "carboxyl O (like atom 2) of C₆H₅O₇": 1, "H₂O": 4}, "the_ligands'_movable_protons_are_on": {"alcohol O, bound to the centre": 1}, "free_energy_above_it_with_no_outer_waters_kJ_per_mol": {"ωB97M-V": 35.8, "PBE0-D3(BJ)": 31.6, "r²SCAN-D4": 37.2, "LC-ωPBE-D3(BJ)": 33.9}}], "B3LYP-D4_harmonic_wavenumbers_cm⁻¹": "54 57 68 76 85 93 98 113 116 122 128 129 146 187 207 232 243 264 298 319 330 351 357 367 368 408 433 503 532 537 542 546 549 590 632 650 663 680 690 746 758 824 844 885 916 942 957 1065 1067 1106 1173 1200 1276 1312 1321 1378 1390 1394 1410 1422 1466 1582 1590 1593 1598 1615 1634 2795 3052 3057 3119 3151 3733 3739 3741 3804 3807 3810", "B3LYP-D4_atoms_Å": "Ru 0.000 0.000 0.000; O -1.147 -1.740 0.037; C -2.502 -1.352 -0.296; C -3.250 -2.609 -0.761; C -2.553 -3.351 -1.908; O -1.275 -3.302 -1.929; O -3.249 -3.985 -2.731; C -3.151 -0.765 0.961; C -2.517 0.455 1.640; O -1.313 0.810 1.385; O -3.218 1.053 2.487; C -2.454 -0.281 -1.423; O -1.378 0.414 -1.491; O -3.431 -0.128 -2.175; H -4.278 -2.353 -1.046; H -3.307 -3.308 0.090; H -4.197 -0.512 0.735; H -3.181 -1.559 1.727; O 1.375 -0.784 -1.486; O 1.398 -0.468 1.599; O 1.032 1.902 -0.094; H -0.912 -2.396 -0.708; H 2.078 -1.344 -1.118; H 0.920 -1.351 -2.131; H 1.792 -1.353 1.535; H 0.981 -0.445 2.477; H 1.701 1.995 0.605; H 1.518 2.035 -0.924", "its_clusters_with_outer_waters": [{"hydrogen_bonds_given_to_the_outer_waters": 6, "hydrogen_bonds_taken_from_them": 10, "ωB97M-V_charge_on_them_e": -0.13, "B3LYP-D4_bonds_to_the_centre_Å": {"carboxyl O (like atom 2) of C₆H₅O₇": [2.073], "carboxyl O (like atom 4) of C₆H₅O₇": [2.083], "alcohol OH of C₆H₅O₇": [2.092], "H₂O": [2.164, 2.166, 2.176]}, "ωB97M-V_chemical_potential_less_that_with_no_outer_waters_kJ_per_mol": -40.3}], "the_first_cluster's_B3LYP-D4_atoms_Å": "Ru 0.000 0.000 0.000; O -1.213 -1.698 0.143; C -2.543 -1.315 -0.281; C -3.319 -2.590 -0.644; C -2.629 -3.478 -1.681; O -1.352 -3.580 -1.588; O -3.309 -4.071 -2.542; C -3.225 -0.608 0.896; C -2.521 0.543 1.617; O -1.325 0.893 1.336; O -3.173 1.096 2.536; C -2.418 -0.343 -1.489; O -1.370 0.389 -1.507; O -3.305 -0.291 -2.363; H -4.331 -2.333 -0.973; H -3.411 -3.195 0.273; H -4.210 -0.238 0.572; H -3.423 -1.363 1.674; O 1.368 -0.923 -1.403; O 1.327 -0.584 1.623; O 1.059 1.875 -0.216; H -0.963 -2.450 -0.472; H 1.858 -1.633 -0.923; H 0.897 -1.378 -2.163; H 1.780 -1.414 1.341; H 0.791 -0.814 2.433; H 1.703 1.998 0.519; H 1.592 1.866 -1.043; O 2.552 1.779 2.073; H 2.321 0.820 2.023; H 3.512 1.836 2.182; O 2.341 -2.767 0.340; H 1.711 -3.533 0.273; H 3.231 -3.146 0.385; O -1.606 -0.454 -4.718; H -1.084 0.360 -4.535; H -2.321 -0.406 -4.052; O -1.383 1.185 4.636; H -0.751 1.816 4.215; H -2.129 1.185 3.989; O 0.152 -2.181 -3.404; H -0.475 -1.594 -3.891; H -0.420 -2.771 -2.864; O -0.196 -1.145 3.749; H 0.272 -1.554 4.493; H -0.611 -0.326 4.122; O -5.063 -2.120 -3.595; H -4.601 -2.931 -3.297; H -4.543 -1.420 -3.150; O 2.285 1.327 -2.601; H 3.217 1.431 -2.844; H 2.180 0.405 -2.263; O 0.022 2.763 2.875; H -0.473 2.171 2.261; H 0.960 2.537 2.719; O 0.531 -4.781 0.069; H 0.101 -4.983 0.914; H -0.194 -4.453 -0.509; O -0.319 1.788 -3.626; H 0.636 1.688 -3.436; H -0.753 1.386 -2.838; O -2.226 2.028 7.128; H -1.420 2.182 7.643; H -1.903 1.738 6.240"}], "notes_on_the_results": {"doubts": ["[Ru(C₆H₅O₇)(H₂O)₃]⁻: In a cluster with outer waters: It has an imaginary wavenumber of 107i cm⁻¹, which was counted as real, so it may not be a minimum."]}, "run_times": ["a search by a learned potential (OrbMol-v2, with a cheap continuum), with single points by B3LYP-D4 in C-PCM water in PySCF, 2 runs (34 atoms): 1,214 to 1,964 s each on 16 vCPUs (AMD EPYC).", "relaxation of the likeliest forms by B3LYP-D4 in C-PCM water, in PySCF, 6 runs (31 to 34 atoms): 1,168 to 4,753 s each on 16 vCPUs (AMD EPYC, Intel Xeon).", "a search by a learned potential (OrbMol-v2, with a cheap continuum), with single points and forces by B3LYP-D4 in C-PCM water in PySCF, 3 runs (34 atoms): 1,713 to 3,342 s each on 16 vCPUs (AMD EPYC).", "a search by a learned potential (OrbMol-v2, with a cheap continuum), with single points by B3LYP-D4 in C-PCM water in PySCF (3 atoms): 18 s on 8 vCPUs (AMD EPYC).", "relaxation of the likeliest forms by B3LYP-D4 in C-PCM water, in PySCF (3 atoms): 17 s on 4 vCPUs (AMD EPYC).", "vibrations by B3LYP-D4 in C-PCM water, in PySCF, 2 runs (2 to 3 atoms): 5 to 7 s each on 4 vCPUs (AMD EPYC).", "def2-TZVPD single points in PySCF, in four functionals in SMD water, and in ωB97M-V also in C-PCM and a vacuum, 2 runs (2 to 3 atoms): 5 to 11 s each on 4 vCPUs (AMD EPYC).", "def2-TZVPD single points in PySCF, in four functionals in SMD water, and in ωB97M-V also in C-PCM and a vacuum, 14 runs (28 to 31 atoms): 964 to 2,900 s each on 8 vCPUs (AMD EPYC, Intel Xeon).", "def2-TZVPD single points in PySCF, in four functionals in SMD water, and in ωB97M-V also in C-PCM and a vacuum, 2 runs (34 atoms): 913 to 1,365 s each on 16 vCPUs (AMD EPYC).", "vibrations by B3LYP-D4 in C-PCM water, in PySCF, 4 runs (28 to 31 atoms): 1,119 to 1,690 s each on 32 vCPUs (AMD EPYC).", "a search of outer waters by a learned potential (OrbMol-v2, with a cheap continuum), 2 runs (64 atoms): 1,362 to 1,464 s each on 32 vCPUs (AMD EPYC).", "relaxation with outer waters by B3LYP-D4 in C-PCM water, in PySCF, 3 runs (64 atoms): 1,555 to 3,344 s each on 32 vCPUs (AMD EPYC).", "vibrations with outer waters by B3LYP-D4 in C-PCM water, in PySCF, 10 runs (64 atoms): 2,887 to 4,696 s each on 32 vCPUs (AMD EPYC, Intel Xeon).", "def2-TZVPD single points in PySCF, in three functionals in SMD water, 2 runs (64 atoms): 1,788 to 2,217 s each on 32 vCPUs (AMD EPYC, Intel Xeon).", "a search by a learned potential (OrbMol-v2, with a cheap continuum and a closed-shell stand-in for the centre), with single points and forces by B3LYP-D4 in C-PCM water in PySCF (34 atoms): 1,716 s on 16 vCPUs (AMD EPYC).", "vibrations by B3LYP-D4 in C-PCM water, in PySCF (28 atoms): 1,375 s on 16 vCPUs (AMD EPYC).", "a search of outer waters by a learned potential (OrbMol-v2, with a cheap continuum), with a closed-shell stand-in for the centre (64 atoms): 2,184 s on 32 vCPUs (AMD EPYC).", "relaxation by B3LYP-D4 in C-PCM water, in PySCF (2 atoms): 17 s on 4 vCPUs (AMD EPYC)."]}